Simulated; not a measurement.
{"formula": "Cs3PbCd2Br9", "space_group": "P-3m1", "property": "spin–orbit splittings at the band edges", "method": {"name": "r²SCAN with spin–orbit coupling", "program": "dft", "known_error": "In our tests on 11 semiconductors with no atom heavier than tellurium, r²SCAN's split-off energies were typically 5% under the measured ones (in Carrier and Wei, arXiv:cond-mat/0403409), while its gaps are usually too narrow, and its spin splittings have had only one test against measurement (Sakano et al., arXiv:1205.3005)."}, "notes": ["The bands, and so the gap, were made self-consistent with spin–orbit coupling, with no atom moved.", "The crystal has an inversion, which with time reversal keeps every level twofold, so no band's spins are split.", "The remaining notes are on the crystal's structure and ground state.", "With spin–orbit coupling a gap in r²SCAN+rVV10 is usually too narrow, so it needn't be nearer the real one than the gap without."], "caution": "The crystal's structure or ground state is in some doubt; see the notes after the results.", "structure": {"cell": {"a": 7.935, "c": 9.747}, "sites": [["Cs", "1a", 0, 0, 0], ["Cs", "2d", "1/3", "2/3", 0.3298], ["Pb", "1b", 0, 0, 0.5], ["Cd", "2d", "1/3", "2/3", 0.8428], ["Br", "3e", 0.5, 0, 0], ["Br", "6i", 0.1727, 0.8273, 0.6767]], "relaxed_in": "r²SCAN+rVV10", "starting_structure": "a calculated one from the Alexandria database"}, "values": {"r²SCAN_gap_without_the_coupling_eV": 1.82, "r²SCAN_gap_with_the_coupling_eV": 1.69, "valence_top_at": "H", "conduction_bottom_at": "A", "valence_spin_splitting_meV": 0, "valence_spin_splitting_coefficient_α_eV_Å": 0, "conduction_spin_splitting_meV": 0, "conduction_spin_splitting_coefficient_α_eV_Å": 0}, "ground_state": {"method": "r²SCAN+rVV10", "program": "dft", "energy_above_hull_meV_per_atom": 19, "magnetic_order": "none"}, "notes_on_the_results": {"notes": ["Without the coupling, neither edge is a threefold level that lies clear of the other bands, so no split-off energy is given.", "The remaining notes are on the crystal's structure and ground state.", "Spin–orbit coupling narrows the gap in r²SCAN+rVV10 little, if at all. In our tests on such compounds of Pb, Bi or Po, that gap was typically 20 to 30% narrower than HSE06's, which may itself be too wide."]}, "run_times": {"this_property": ["r²SCAN single point, 2 runs (15 atoms): 17 s (18 k-points) and 32 s (100 k-points) on 4 vCPUs (Intel Xeon).", "r²SCAN single point with band energies (15 atoms, 18 k-points, bands at 45 k-points): 11 s on 16 vCPUs (Intel Xeon).", "r²SCAN single point with band energies (15 atoms, 18 k-points, bands at 24 k-points): 39 s on 4 vCPUs (Intel Xeon).", "r²SCAN+SOC single point with band energies (15 atoms, 18 k-points, with a search for the band edges over many further k-points): 23 s on 16 vCPUs (Intel Xeon).", "Together these used 15 vCPU-minutes."]}}